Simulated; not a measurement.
{"formula": "SrGa2As2", "space_group": "P2/m", "property": "point defect", "of": {"defect": "N on As's site", "site": ["As", "2n", 0.244, 0.5, 0.0236]}, "method": {"name": "HSE06 supercell at one k-point, with the atoms held where r²SCAN left them after a search in PBEsol, and corrected for its size", "program": "VASP 6.6.1, with our DFT code for the band gap and the permittivities, and pydefect 0.10.1 for the correction"}, "notes": ["An electron that might trap itself beside it wasn't sought. Only the nearest neighbours are listed, so longer bonds may be left out."], "structure": {"cell": {"a": 9.621, "b": 4.056, "c": 12.559, "beta": 95.84}, "sites": [["Sr", "1a", 0, 0, 0], ["Sr", "1g", 0.5, 0, 0.5], ["Sr", "2n", 0.2011, 0.5, 0.2758], ["Ga", "2m", 0.1077, 0, 0.5633], ["Ga", "2m", 0.4, 0, 0.0533], ["Ga", "2n", 0.196, 0.5, 0.8238], ["Ga", "2n", 0.3932, 0.5, 0.7198], ["As", "2m", 0.0522, 0, 0.7576], ["As", "2m", 0.4504, 0, 0.2536], ["As", "2n", 0.244, 0.5, 0.0236], ["As", "2n", 0.2594, 0.5, 0.5343]], "relaxed_in": "r²SCAN", "starting_structure": "a calculated one from the Materials Project"}, "values": {"host_band_gap_eV": 0.83, "stable_charges": [0], "transition_levels": []}, "ground_state": {"method": "r²SCAN", "program": "our DFT code", "energy_above_hull_meV_per_atom": 0, "magnetic_order": "none"}, "notes_on_the_results": {"notes": ["Charges from +2 to −2 were calculated, in a supercell of 60 atoms whose images lie 9.6 Å apart. There, at one mean-value k-point, away from Γ, VASP relaxed 20 defect structures with PBEsol, and then, with r²SCAN, the best at each charge that the defect held. A relaxation stops, often at its first step in the second functional, once it is predicted to gain under 4 meV more in the first or 8 meV in the second, and that gain is counted. One that runs out of steps may have up to 50 meV left. The size correction (after Kumagai and Oba) uses a static permittivity of 16.7 to 18.6 by axis. Of three sites it is on the one that is lowest at a charge of 0, by 0.08 and 0.23 eV in PBEsol. Its other charges were started only there, and on another site its levels may differ. Of the four sites that As has, only three were calculated.", "VASP then ran HSE06 on three of the defect's structures and on the perfect cell, with the atoms held. Those are the states that were stable in r²SCAN or might become so, and the hybrid hasn't tested any other charge. The valence-band top is the perfect cell's highest level, moved by r²SCAN's step from its k-point to the true top, and the gap of 0.8 eV is HSE06's by our DFT code.", "The defect is neutral at every Fermi level, with no level found in the gap. No positive state was found to be stable in the gap. No negative state was found to be stable in the gap (though the crossing (0/−1) lies only 0.24 eV inside the conduction band).", "Counting from the valence-band top, the study from r²SCAN's energies, in the same gap, has no level in the gap.", "At a charge of 0, it has 3 Ga at 2.07 to 2.12 Å, where As had 3 Ga at 2.52 Å.", "The remaining notes are on the crystal's structure and ground state.", "At its size, the gap in r²SCAN is typically 20 to 40% too narrow, by our tests, and can be under half the real one."], "on_the_method": {"known_error": "This sort of defect wasn't checked systematically, but donors' levels deeper than 0.1 eV were 0.3 eV from measured ones on average, and anion vacancies' 0.5 eV."}}, "run_times": {"this_property": ["Our DFT code, r²SCAN single point (20 atoms, 24 k-points): 19 s on 4 vCPUs (Intel Xeon 6975P-C).", "Our DFT code, HSE06 single point with band energies (20 atoms, 36 k-points, bands at 2 k-points): 31 min on 32 vCPUs (AMD EPYC).", "Our DFT code, r²SCAN single point with band energies (20 atoms, 48 k-points, bands at 4 k-points): 12 s on 16 vCPUs (AMD EPYC).", "Our DFT code, r²SCAN DFPT Γ-point phonons, permittivity and Born charges with their ground state (20 atoms, 84 k-points, further k-points of its own for the field's response): 9.8 min on 16 vCPUs (AMD EPYC).", "pydefect, finite-size charge corrections, 19 runs: 2 s each on 4 vCPUs (Intel Xeon), summing to 38 s.", "Its runs, timed or not, include those on the perfect crystal, and the semilocal search for the defect's structures."]}}